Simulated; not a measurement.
{"formula": "CaY3Ru2", "space_group": "P4/mmm", "property": "optical response and colour of a metal", "method": {"name": "r²SCAN", "program": "dft", "known_error": "In our tests on 21 metals, its reflectance near 633 nm missed the measured one by 4 percentage points in the median, but by 19 to 28 in copper, TiN and AuAl₂, and in an earlier test by 38 in VN."}, "notes": ["The spectrum is that of independent particles, without local fields or spin–orbit coupling. The free electrons' damping isn't calculated, but taken as 0.1 eV. The transitions between bands are smeared by 0.1 eV, and their lifetimes, which would smooth peaks and dips, are left out.", "A reflectance is a flat surface's at normal incidence, and the colour is that of its mirror reflection in daylight. They and ε are means over polarisations. The film is free-standing and has that mean ε, and the sunlight is AM1.5G. The sphere is far smaller than the wavelength, and a value for a range is a mean over photon energy. The dip is the lowest clear local minimum from 390 to 750 nm, and its place is only rough.", "The lowest plasmon is taken as the first energy at which ε₁ rises through zero with an ε₂ under 2, or under 5 if that zero is sharp. The strongest peak of energy loss can lie far higher. Over 8 eV ε₁ often grazes zero, so the plasmon can be many eV wide, and another zero could have counted. Its energy hasn't been tested against measurement."], "structure": {"cell": {"a": 3.44, "c": 12.872}, "sites": [["Ca", "1a", 0, 0, 0], ["Y", "1d", 0.5, 0.5, 0.5], ["Y", "2h", 0.5, 0.5, 0.243], ["Ru", "2g", 0, 0, 0.3627]], "relaxed_in": "r²SCAN", "starting_structure": "a calculated one from the Alexandria database"}, "values": {"unscreened_plasma_energy_of_free_electrons_eV": 3.85, "least_unscreened_plasma_energy_over_polarisations_eV": 3.43, "polarisation_of_plasmon_and_onset": "along c", "lowest_plasmon_eV": 11.35, "interband_onset_eV": null, "reflectance_percent": {"450 nm": 41, "550 nm": 47, "633 nm": 53, "650 nm": 55}, "permittivity_at_633_nm": {"ε1": -3.8, "ε2": 13}, "dip_in_reflectance": {"wavelength_nm": 410, "reflectance_percent": 35}, "interband_ε2": {"0.5 eV": 54, "0.75 eV": 31, "1 eV": 27, "1.25 eV": 23, "1.5 eV": 19, "2 eV": 12, "3 eV": 8.5, "5 eV": 6.2}, "plasmonic_quality_−ε1/ε2_at_633_nm": 0.3, "colour_CIELAB": {"L*": 75, "a*": 2, "b*": 8, "C*": 8}, "sunlight_absorbed_by_an_opaque_piece_percent": 44, "daylight_through_a_10_nm_film_percent": 37, "width_of_hyperbolic_range_eV": 0.0, "absorption_of_a_small_sphere_in_water_um2_per_um3": {"400 to 700 nm": 23, "700 to 1350 nm": 6.8}, "mean_interband_ε2_from_800_to_2500_nm": 29}, "ground_state": {"method": "r²SCAN", "program": "dft", "energy_above_hull_meV_per_atom": 25, "magnetic_order": "none"}, "notes_on_the_results": {"notes": ["The free electrons' plasma energy is 3.85 eV (3.4 across c and 4.6 along c). The plasmon is given for light polarised along c, where the crystal conducts best. That polarisation's ε₁ first rises through zero at 2.87 eV, but with an ε₂ of 6.4 that is too damped to count as a plasmon. The lowest zero that is sharp, or has little loss, is the plasmon at 11.35 eV.", "Up to 8 eV, the mean ε₂ of the transitions between bands has a local peak of 12 at 4.2 eV. For light polarised along c, the ε₂ of the transitions between bands is already over 1 at 0.3 eV, the lowest energy that is looked at, so no onset is given. A clear window, in which it stays under 1 just above the plasmon, is looked for only where the plasmon lies under 5 eV.", "At 633 nm, depending on the polarisation, it reflects 52% across c and 56% along c, a contrast of 4 points.", "Between 0.5 and 5 eV, a small sphere of it in water absorbs with its most prominent peak at 2.80 eV, where its cross-section for each volume is 31 μm² per μm³ and ε is −0.27 + 6.8i for the polarisation that absorbs most. By 5 eV that cross-section has risen further, to 84. The sphere's plasmon needs ε₁ near −3.5 and a small ε₂.", "From 3.24 eV to 3.46 eV, ε₁ is negative for one polarisation and positive for another, and that is the widest of several such stretches. But to count as hyperbolic it has to be larger in size than ε₂ in both, and no such range is 0.05 eV wide. Within that stretch it comes nearest at 3.32 eV, where ε is −0.93 + 11i across c and 3.4 + 6.2i along c."]}, "run_times": {"this_property": ["r²SCAN single point with independent-particle optics (6 atoms, 392 k-points, 112 bands, k·p interpolation between the k-points): 79 s on 4 vCPUs (AMD EPYC)."]}}